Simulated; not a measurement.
{"fragment": "H2", "formula": "H2", "covered_by": "N(CH3)2*, 3 in the cell, or 3.3 a nm²", "face": "CoAl(110)", "about": "Part of a network of reactions for the thermal atomic layer deposition of CoAl on itself. The slab was cut from the crystal at rev-vdW-DF2's lattice (a = 2.839 Å), and is 6.2 Å thick, with its lowest 50% of atoms held and Al and Co outermost. It's the face that NiAl and RhAl have lowest in rev-vdW-DF2, and its surface energy is 5% above that of CoAl's own lowest, (210), at the middle of the film's range of chemical potentials. In rev-vdW-DF2's tests of this slab with Cl, CO and an adatom, a finer k-mesh than the energies' moved an energy of adsorption by up to 0.02 eV (0.8%), a wider cell (where the site was the same) by 0.006 eV (0.3%), and more held layers by 0.04 eV (1.9%), where the percentages are of those energies' mean size. The clean slab has no moment in rev-vdW-DF2, but r²SCAN+rVV10 has a magnetic state that is 41 meV an atom lower, which isn't used.", "method": "Plane-wave PAW DFT in our DFT code. rev-vdW-DF2 made the structures and vibrations, from starts that learned potentials proposed, and r²SCAN+rVV10, optB88-vdW and RPBE are single points on those structures. optB88-vdW is close kin to rev-vdW-DF2, so their agreement shows little. RPBE has no dispersion, so it binds large fragments too weakly, to the slab and to each other. A star marks what is adsorbed. Energies are electronic, with no zero-point energy unless they say so. PET-MAD ran with D3 dispersion. The slab is Al32Co32, with its lowest 32 atoms held, in a cell of 0.91 nm² by 22.5 Å, with a dipole correction. Its k-mesh is 2×2 shifted for structures and 3×3 shifted for energies, which are extrapolated from a Gaussian smearing of 0.2 eV. Each energy had a search for lower electronic states. rev-vdW-DF2's also tested for a magnet, and the other methods have spin only where it found one. In a bond or a structure the slab's atoms are marked (s) and the layer's (l), and z is from the slab's highest atom under the layer alone. Atoms count as bonded within 1.22 times the sum of their covalent radii plus 0.1 Å, and hollows of different stacking aren't told apart. Wavenumbers are with the slab held still, so by the reduced mass the stretch of a bond to one of its atoms is too low, by up to about half where that atom is much the lighter. The layer is held still too, so the stretch of a heavy atom's bond to one of its light atoms can be several times too low. The layer's copies are spectators, and whatever the equation names is added to them. Every structure has that same count, which stay whole on the slab but are arranged anew, and its energy is taken against the layer alone, as its own search arranged it, which needn't be the lowest way. What is added can squeeze the spectators into the rest of a small cell, which can cost more than on a wide face at this coverage. Only a metal atom that is added, bare or in a complex, may bond to spectators, and not if one of its ligands is their like. Any other bond to one counts as another species, and so as another step. Whether such a layer would form, or last at a process's temperature, isn't tested here.", "the_layer_alone_in_rev-vdW-DF2": {"copies_by_their_bonds": {"N to 1 Al and 1 Co": 2, "H to 1 Co; N to 1 Al and 1 Co": 1}}, "known_errors": ["Against 9 binding energies of H, O and small molecules on Ru, Rh and Ir, derived from measurements, the mean absolute error was 0.33 eV (29% of the mean size) in rev-vdW-DF2, 0.49 (43%) in r²SCAN+rVV10, 0.33 (29%) in optB88-vdW and 0.29 (25%) in RPBE. In rev-vdW-DF2, all of them were too strong. RPBE's error is mostly that of NH₃ and two alkanes, which it binds too weakly or not at all. In rev-vdW-DF2, 7 differences between them of over 0.2 eV (0.61 on average) were 25% off, and 100% had the right sign. So rev-vdW-DF2 missed our pass mark (0.2 eV and 25%, with differences under 50% off and 85% right in sign). Trends between faces are barely tested. No measured case had a halogen, a precursor or a large ligand, or was on Mo or a compound.", "That check is of clean faces. Among spectators only two values were checked, water's binding among O on Ru and CO's barrier to burning among O on Rh (with 0.44 of a layer, against the measured 0.5), and the mean absolute error was 0.18 eV (20% of the mean size) in rev-vdW-DF2, 0.33 (37%) in r²SCAN+rVV10, 0.18 (21%) in optB88-vdW and 0.27 (30%) in RPBE. These are too few for a pass.", "A lower arrangement may exist. A fragment that is no step's reactant has seldom had such a start.", "Of 161 random states and tops on covered faces, a search twice as long from another seed found one lower by over 0.1 eV for 29 (18%), by 1.12 eV at most, and only a higher one for 25. It found one for 1 of the 2 that had none.", "In 14 random cases with no spin in the narrower cells, VASP's r²SCAN+rVV10 gave the saddles' heights over their two ends within 0.008 eV of this program's on average (1.0% of their mean size), and 0.04 eV at worst."], "search": "The learned potential PET-MAD relaxed 56 starts, and then 32 changes to the lowest. The starts brought the free molecule down onto the layer or into a hole in it, or took its poses from the clean face, so a lower form may lie behind a barrier. Another learned potential relaxed the lowest again. DFT relaxed 5 of the proposed structures.", "reaction": "H2(g) → H2*", "its_energy_eV": {"covered": {"rev-vdW-DF2": -0.09, "r²SCAN+rVV10": -0.08, "optB88-vdW": -0.12, "RPBE": 0.01, "range": "0.13 eV, of values near zero (0.04 eV without RPBE)", "signs": "too near zero to tell"}}, "in_rev-vdW-DF2": {"bonded": "it lies clear of the slab", "bonds_to_the_slab_Å": "none, and the nearest contact is 3.35 Å", "own_bonds_Å": {"H1–H2": 0.76}, "bader_charge_e": -0.02, "bader_charges_e": {"H1": 0.01, "H2": -0.03}, "work_function_eV": {"the_layer_alone": 3.53, "with_it": 3.53}, "wavenumbers_cm-1": "84 102 127 274 297 4208", "to_the_nearest_spectators_Å": ["H1–H(l) 2.77", "H1–H(l) 3.02", "H1–H(l) 3.13"], "structure_Å": "H1 0.00 0.00 3.00; H2 0.14 0.08 3.74; H(l) 2.62 -0.05 2.11; H(l) 1.53 2.21 1.63; H(l) 1.96 -2.44 2.96"}, "notes": ["So that value says nothing of the layer's effect, and isn't given."], "run_times": ["a search for a fragment's layers with the learned potential PET-MAD (136 atoms): 5,329 s on 16 vCPUs (AMD EPYC).", "anneals by molecular dynamics, and relaxations with a learned potential, and not DFT (91 atoms): 145 s on one shared H100.", "relaxations with a learned potential, and not DFT, 2 runs (91 to 93 atoms): 1 s each on one shared H100.", "rev-vdW-DF2 relaxation of a slab in our DFT code, 10 runs (91 to 93 atoms): 18 to 228 s each on 16 vCPUs (AMD EPYC, Intel Xeon).", "rev-vdW-DF2 single point on a slab in our DFT code, with a search for lower electronic states, 4 runs (91 to 93 atoms): 16 to 688 s each on 16 vCPUs (AMD EPYC, Intel Xeon).", "a search for a fragment's poses with the learned potential PET-MAD (66 atoms): 167 s on 16 vCPUs (AMD EPYC).", "a search for a fragment's poses among spectators with the learned potential PET-MAD (93 atoms): 216 s on 16 vCPUs (Intel Xeon).", "r²SCAN+rVV10 single point on a slab in our DFT code, with a search for lower electronic states, 2 runs (91 to 93 atoms): 93 to 104 s each on 16 vCPUs (AMD EPYC, Intel Xeon).", "optB88-vdW single point on a slab in our DFT code, with a search for lower electronic states, 2 runs (91 to 93 atoms): 29 to 107 s each on 16 vCPUs (AMD EPYC, Intel Xeon).", "RPBE single point on a slab in our DFT code, with a search for lower electronic states, 2 runs (91 to 93 atoms): 27 to 38 s each on 16 vCPUs (AMD EPYC, Intel Xeon).", "rev-vdW-DF2 force constants of an adsorbate by finite differences in our DFT code (93 atoms): 115 s on 16 vCPUs (AMD EPYC)."]}